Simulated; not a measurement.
{"material": "amorphous SiO₂/largely crystalline HfO₂ with an oxide layer of 75% C and 25% Dy", "family": "dipole layers between amorphous silica and largely crystalline hafnia", "design": {"dopant": "Dy", "codopant": "C", "share": 75}, "added_cations_1e14_per_cm2": {"C": 5.44, "Dy": 1.81}, "method": "Learned potentials made this structure. NEP89 quenched the two films, and PET-MAD relaxed them, and then, with every mass set to 25 u, melted the middle of the stack at 5000 K, held it at 3200 K for 4.5 ps, cooled it to 1400 K in 9 ps and then to 100 K, and relaxed it. r²SCAN in our DFT code at 500 eV (PAW, Γ point, dipole correction) then relaxed it for up to 12 steps, towards 0.12 eV/Å. Atoms tagged 0 stayed where the potentials put them, and those tagged 2 moved as one body. The undoped stacks' and crystalline oxides' values were calculated beforehand in our DFT code, with the same PAW files. A threshold shift is the vacuum step of a blank, which is the same stack with a layer of HfO₂, less this stack's. The learned potential is poor for open 4f shells, so it melted Y in place of Dy, and only the DFT relaxation tells the two apart. There Dy is trivalent, with its 4f electrons held in the core, so their levels are left out of the gap. In trials with C alone, no chain of bonds joined the silica to the hafnia in 12 of 16 cells. The shift of such a cell is that of two separate faces with the oxide between them, and not of a bonded gate stack. About half of the carbon was free CO₂.", "check_against_measurements": "This method missed its check: for six elements, differences between mean shifts were 0.32 V off, where 0.25 was allowed and predicting no change gives 0.44. That supports a large change's direction, and not its size. The other quantities are unchecked. No measured shift was compared for C. Measured with Dy alone, in other stacks: about −0.25 V from a 1 nm cap, of which an unknown share reached the interface (Van Elshocht et al., Journal of Vacuum Science and Technology B 27, 209, 2009).", "limits": "There is no silicon channel, gate metal or fixed charge, and the layer was put at the interface by hand. The potentials have no explicit long-range electrostatics. PET-MAD's energies favour large dipoles more than r²SCAN's do, so it probably exaggerates differences between layers. The slab's free faces can set its gap. The melt's height is fixed by an assumed volume for each oxide, which the added thickness mostly repeats.", "note": "This is one small glass. Its step scatters from glass to glass by 0.6 to 1.2 V, depending on the layer, so only the mean of many is a prediction. A state's shares are as our DFT code divides it among the atoms, and another division would give other shares.", "caution": "Some of these results are doubtful; see the notes after them.", "zero_of_the_shifts": "The blank only adds HfO₂ to HfO₂, which should shift nothing, yet its vacuum step lies 0.26 ± 0.05 V from that of the stack with no layer, for an unknown cause. So the zero of these shifts is unsure by about that much, and those from the blank were mostly more negative than the measured ones.", "left_out_of_the_mean_because": "the gap was under 0.2 eV", "r2SCAN": {"vacuum_step_hafnia_less_silica_eV": -1.757, "slab_gap_eV": 0.015, "highest_filled_state_shares": {"O": 0.96, "Si": 0.03, "Hf": 0.01, "C": 0.0, "Dy": 0.0}, "lowest_empty_state_shares": {"O": 0.96, "Si": 0.01, "Hf": 0.03, "C": 0.0, "Dy": 0.0}, "threshold_shift_V": 1.009, "largest_force_left_eV_per_angstrom": 0.329, "dopants": {"C": {"effective_coordination_number": 2.15, "oxygen_bond_angstrom": 1.197, "share_of_its_oxygens_on_Si": 0.0, "share_of_its_oxygens_on_Hf": 0.31}, "Dy": {"effective_coordination_number": 5.46, "oxygen_bond_angstrom": 2.25, "share_of_its_oxygens_on_Si": 0.0, "share_of_its_oxygens_on_Hf": 0.5}}, "Si_O_Si_bridges": 48, "oxygens_on_one_Si": 1, "O_O_bonds": 0}, "structure_from_the_learned_potentials": {"cell_angstrom": [10.5, 10.5, 30.0], "elements": "O Si Si O Si Si O O O O O O O O Si Si O Si O O Si O Si O O O O O O O O O Si Si Si Si O Si O O O O O O O O O Si Si Si O O Si O Si Si Si O O Si O Si O O O O O O O O Si O O O O Hf O Hf Hf O O Hf O O Hf O O O O O O O O O Hf O O O O Hf Hf O Hf Hf Hf O O Hf O Hf O O Hf Hf Hf O Hf O Hf Hf O Hf O O O O O O O O O O O O Hf O O Hf O O Hf Hf O O O O C O Dy O C O C O O O C Dy O O C C O O O O O", "tags": "00111101010010011110101010000111100000111001111110000100010111100000100121211221211121122222111212121221122221222221121211111112212111122221121211111111111111111111111", "positions_angstrom": [[3.792, 8.636, 7.645], [7.759, 6.128, 5.912], [9.669, 1.279, 9.469], [5.547, 9.323, 12.259], [10.476, 8.781, 8.931], [2.109, 9.442, 11.02], [2.529, 9.743, 5.716], [4.142, 5.22, 9.844], [0.84, 8.974, 7.519], [9.625, 7.388, 8.958], [9.82, 1.981, 8.047], [0.315, 0.647, 6.027], [1.044, 8.612, 10.144], [5.934, 2.507, 5.621], [5.158, 8.145, 8.386], [5.902, 0.381, 11.781], [8.048, 3.406, 12.086], [3.192, 1.128, 9.067], [4.618, 1.359, 12.092], [5.305, 6.587, 8.004], [0.815, 1.353, 11.96], [7.894, 6.068, 7.523], [5.034, 5.144, 11.209], [7.062, 10.428, 5.575], [6.302, 2.985, 9.754], [6.581, 5.103, 5.463], [7.075, 1.338, 7.773], [5.059, 8.904, 5.338], [7.426, 7.683, 5.502], [5.103, 8.272, 9.963], [3.106, 8.403, 11.752], [6.179, 0.379, 10.185], [7.658, 3.704, 10.482], [0.003, 4.905, 6.05], [1.467, 10.311, 6.8], [2.9, 5.617, 5.845], [6.392, 8.9, 7.643], [5.436, 4.038, 5.929], [4.228, 3.959, 12.034], [4.897, 6.602, 12.009], [8.482, 2.078, 10.16], [0.161, 3.307, 5.897], [8.515, 2.015, 5.724], [6.602, 5.001, 10.988], [1.352, 10.321, 12.15], [0.522, 1.507, 10.368], [3.154, 2.418, 10.069], [8.35, 2.043, 12.885], [6.103, 1.547, 9.043], [7.073, 1.446, 6.155], [10.377, 5.223, 7.649], [4.625, 1.343, 8.353], [3.629, 8.592, 6.009], [8.709, 4.769, 9.645], [6.535, 8.962, 6.004], [9.963, 1.967, 6.427], [4.356, 5.309, 8.268], [2.081, 2.312, 12.398], [9.2, 5.596, 5.329], [3.538, 2.523, 11.656], [3.057, 10.341, 10.055], [4.684, 8.138, 11.512], [9.581, 10.13, 9.219], [1.372, 5.433, 5.377], [4.016, 4.548, 5.258], [2.956, 5.472, 7.47], [5.168, 4.098, 7.544], [2.117, 0.875, 7.874], [9.931, 1.576, 12.761], [3.246, 7.139, 5.437], [9.157, 5.873, 8.502], [7.249, 0.835, 12.562], [4.262, 7.462, 24.743], [4.32, 1.156, 20.923], [0.765, 10.276, 24.698], [5.922, 10.419, 20.535], [6.058, 8.697, 19.322], [0.764, 3.656, 23.208], [4.265, 8.908, 23.221], [7.379, 6.148, 19.921], [6.016, 5.071, 22.726], [2.638, 5.266, 20.575], [7.844, 9.042, 21.107], [1.276, 5.222, 10.607], [4.264, 3.655, 23.21], [2.227, 6.93, 18.934], [2.935, 9.67, 18.747], [6.016, 10.321, 22.736], [0.763, 5.021, 24.683], [7.762, 10.275, 24.697], [7.766, 5.022, 24.683], [2.514, 5.07, 22.727], [9.178, 9.486, 18.877], [7.566, 1.034, 20.453], [2.575, 10.471, 20.616], [7.762, 2.218, 24.739], [0.013, 7.297, 18.594], [7.762, 7.462, 24.741], [5.306, 0.682, 18.737], [6.013, 6.318, 24.313], [8.075, 2.752, 19.33], [4.262, 2.216, 24.741], [0.764, 8.909, 23.223], [4.137, 2.482, 19.268], [6.055, 4.898, 20.597], [2.515, 2.541, 22.925], [9.514, 7.795, 22.931], [7.764, 8.909, 23.222], [9.513, 10.321, 22.741], [7.857, 7.881, 19.296], [6.013, 7.794, 22.93], [2.513, 10.322, 22.738], [9.513, 6.316, 24.313], [9.512, 1.074, 24.322], [2.514, 6.317, 24.313], [9.535, 3.958, 18.773], [0.738, 3.122, 19.333], [0.764, 2.218, 24.737], [9.4, 10.424, 20.608], [6.013, 1.07, 24.32], [0.081, 5.918, 12.466], [7.436, 1.084, 15.867], [0.884, 2.639, 17.055], [4.181, 3.886, 21.087], [1.036, 3.901, 21.1], [8.102, 2.278, 14.468], [2.148, 1.622, 19.647], [9.513, 2.542, 22.927], [4.268, 10.274, 24.695], [4.132, 9.038, 20.998], [4.265, 5.021, 24.683], [8.191, 9.792, 15.68], [0.521, 0.072, 16.189], [5.98, 3.495, 19.125], [4.111, 8.023, 19.08], [9.515, 5.07, 22.725], [6.012, 2.542, 22.926], [7.762, 3.657, 23.208], [2.514, 7.796, 22.931], [7.871, 1.851, 17.542], [4.064, 0.153, 17.149], [2.514, 1.072, 24.32], [7.629, 3.717, 21.129], [0.764, 7.462, 24.742], [0.812, 6.512, 20.528], [4.634, 8.409, 17.181], [1.472, 9.778, 15.858], [2.591, 4.097, 18.98], [9.781, 8.825, 16.893], [0.936, 3.607, 14.958], [7.861, 5.816, 13.999], [4.443, 6.275, 20.125], [0.674, 5.568, 11.533], [7.74, 6.922, 14.206], [4.961, 6.691, 14.884], [7.828, 7.663, 17.283], [0.913, 3.125, 15.999], [6.381, 8.471, 15.929], [9.913, 1.685, 19.872], [2.665, 10.23, 15.682], [0.957, 6.959, 19.343], [3.862, 6.345, 14.689], [1.231, 8.52, 15.779], [2.796, 5.977, 14.497], [3.684, 2.041, 17.366], [0.763, 9.587, 21.022], [5.653, 0.134, 15.856]]}, "structure_after_r2SCAN": {"cell_angstrom": [10.5, 10.5, 30.0], "elements": "O Si Si O Si Si O O O O O O O O Si Si O Si O O Si O Si O O O O O O O O O Si Si Si Si O Si O O O O O O O O O Si Si Si O O Si O Si Si Si O O Si O Si O O O O O O O O Si O O O O Hf O Hf Hf O O Hf O O Hf O O O O O O O O O Hf O O O O Hf Hf O Hf Hf Hf O O Hf O Hf O O Hf Hf Hf O Hf O Hf Hf O Hf O O O O O O O O O O O O Hf O O Hf O O Hf Hf O O O O C O Dy O C O C O O O C Dy O O C C O O O O O", "tags": "00111101010010011110101010000111100000111001111110000100010111100000100121211221211121122222111212121221122221222221121211111112212111122221121211111111111111111111111", "positions_angstrom": [[3.792, 8.636, 7.645], [7.759, 6.128, 5.912], [9.69, 1.264, 9.458], [5.575, 9.374, 12.253], [10.5, 8.765, 8.934], [2.112, 9.457, 11.029], [2.529, 9.743, 5.716], [4.136, 5.231, 9.85], [0.84, 8.974, 7.519], [9.633, 7.384, 8.971], [9.82, 1.981, 8.047], [0.315, 0.647, 6.027], [1.068, 8.606, 10.149], [5.934, 2.507, 5.621], [5.158, 8.145, 8.386], [5.907, 0.43, 11.783], [8.159, 3.44, 12.029], [3.187, 1.139, 9.066], [4.619, 1.396, 12.089], [5.305, 6.587, 8.004], [0.809, 1.367, 11.984], [7.894, 6.068, 7.523], [4.986, 5.175, 11.234], [7.062, 10.428, 5.575], [6.358, 3.002, 9.713], [6.581, 5.103, 5.463], [7.075, 1.338, 7.773], [5.059, 8.904, 5.338], [7.426, 7.683, 5.502], [5.089, 8.298, 9.964], [3.128, 8.459, 11.796], [6.202, 0.424, 10.194], [7.654, 3.764, 10.467], [0.003, 4.905, 6.05], [1.467, 10.311, 6.8], [2.9, 5.617, 5.845], [6.392, 8.9, 7.643], [5.436, 4.038, 5.929], [4.196, 3.984, 12.049], [4.905, 6.639, 12.014], [8.482, 2.074, 10.16], [0.161, 3.307, 5.897], [8.515, 2.015, 5.724], [6.561, 4.97, 11.031], [1.319, 10.328, 12.144], [0.49, 1.555, 10.399], [3.149, 2.436, 10.066], [8.368, 2.095, 12.91], [6.096, 1.553, 9.023], [7.073, 1.446, 6.155], [10.377, 5.223, 7.649], [4.625, 1.343, 8.353], [3.629, 8.592, 6.009], [8.689, 4.796, 9.654], [6.535, 8.962, 6.004], [9.963, 1.967, 6.427], [4.356, 5.309, 8.268], [2.079, 2.311, 12.409], [9.2, 5.596, 5.329], [3.52, 2.547, 11.657], [3.051, 10.371, 10.075], [4.703, 8.18, 11.517], [9.613, 10.127, 9.237], [1.372, 5.433, 5.377], [4.016, 4.548, 5.258], [2.956, 5.472, 7.47], [5.168, 4.098, 7.544], [2.117, 0.875, 7.874], [9.928, 1.582, 12.807], [3.246, 7.139, 5.437], [9.157, 5.873, 8.502], [7.235, 0.926, 12.589], [4.165, 7.84, 24.842], [4.233, 1.532, 21.017], [0.667, 10.654, 24.797], [5.858, 10.768, 20.685], [5.957, 9.112, 19.432], [0.667, 4.034, 23.307], [4.167, 9.286, 23.32], [7.285, 6.514, 20.037], [5.919, 5.449, 22.825], [2.533, 5.641, 20.678], [7.736, 9.416, 21.207], [0.97, 5.514, 11.299], [4.166, 4.033, 23.309], [2.218, 7.276, 19.048], [2.873, 10.031, 18.851], [5.919, 10.699, 22.835], [0.666, 5.399, 24.782], [7.664, 10.653, 24.796], [7.669, 5.4, 24.782], [2.417, 5.448, 22.826], [9.156, 9.718, 19.002], [7.479, 1.386, 20.536], [2.473, 10.828, 20.714], [7.664, 2.596, 24.838], [0.079, 7.547, 18.4], [7.664, 7.84, 24.84], [5.16, 1.086, 18.885], [5.916, 6.696, 24.412], [7.959, 3.088, 19.411], [4.164, 2.594, 24.84], [0.667, 9.287, 23.322], [4.032, 2.883, 19.379], [5.948, 5.287, 20.707], [2.417, 2.919, 23.025], [9.417, 8.173, 23.03], [7.666, 9.287, 23.321], [9.415, 10.699, 22.84], [7.714, 8.25, 19.386], [5.916, 8.172, 23.029], [2.416, 10.7, 22.838], [9.416, 6.694, 24.412], [9.415, 1.452, 24.421], [2.416, 6.695, 24.412], [9.418, 4.314, 18.87], [0.64, 3.464, 19.426], [0.666, 2.596, 24.836], [9.319, 10.756, 20.693], [5.916, 1.448, 24.419], [-0.464, 6.65, 12.738], [7.364, 1.392, 15.932], [0.796, 3.158, 17.098], [4.075, 4.246, 21.175], [0.921, 4.25, 21.184], [8.097, 2.462, 14.462], [2.064, 1.98, 19.73], [9.415, 2.92, 23.026], [4.17, 10.652, 24.794], [4.04, 9.415, 21.108], [4.167, 5.399, 24.782], [8.102, 10.105, 15.786], [0.474, 0.394, 16.581], [5.89, 3.874, 19.236], [4.04, 8.384, 19.193], [9.417, 5.448, 22.824], [5.914, 2.92, 23.026], [7.665, 4.035, 23.307], [2.417, 8.174, 23.03], [7.749, 2.196, 17.611], [3.974, 0.506, 17.253], [2.416, 1.45, 24.42], [7.557, 4.088, 21.213], [0.666, 7.84, 24.841], [0.633, 6.79, 20.438], [4.57, 8.773, 17.302], [1.348, 10.161, 15.998], [2.49, 4.473, 19.086], [9.675, 9.079, 16.964], [1.036, 3.706, 14.862], [7.403, 5.919, 14.062], [4.364, 6.641, 20.262], [0.252, 6.081, 12.014], [7.188, 6.975, 14.419], [4.36, 7.807, 14.648], [7.676, 8.007, 17.386], [0.926, 3.429, 15.974], [6.254, 8.806, 15.981], [9.815, 2.014, 19.927], [2.547, 10.611, 15.827], [0.908, 7.248, 19.282], [3.363, 7.212, 14.485], [1.046, 8.973, 15.636], [2.407, 6.591, 14.326], [3.628, 2.426, 17.44], [0.68, 9.944, 21.126], [5.57, 0.474, 15.974]]}, "notes_on_the_results": {"known_limit": "Where our DFT code holds a lanthanide's 4f shell in the core, it uses pslibrary's PAW files with an added f projector. That projector was set by agreement with VASP, so a repeat in VASP isn't wholly independent. "}, "run_times": ["melt and quench of 2 cells with the learned potential PET-MAD, 64 runs (167 atoms): 2,157 to 5,094 s each on 4 vCPUs (AMD EPYC, Intel Xeon).", "r²SCAN relaxation in our DFT code, 122 runs (167 atoms): 182 to 1,385 s each on 16 vCPUs (AMD EPYC, Intel Xeon).", "HSE06 single point in our DFT code, 4 runs (167 atoms): 470 to 719 s each on 16 vCPUs (AMD EPYC).", "r²SCAN relaxation in our DFT code (167 atoms): 643 s on 16 vCPUs (AMD EPYC)."]}